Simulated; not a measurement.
{"formula": "MgAl2Te4", "space_group": "I-4", "property": "relaxed structure and formation energy", "method": {"name": "r²SCAN+rVV10", "program": "dft", "known_error": "On compounds with a large volume per atom in our tests, it missed measured formation enthalpies by 0.06 eV per atom and volumes by 1.7% on average. Its competing phases and elements may have used any of our builds. Put on one zero, their energies agreed within 0.13 meV per atom in nine of ten, but about one magnetic run in fifty ended in another state."}, "notes": ["A learned potential took the relaxation's first steps, and DFT finished it. No distortion of lower symmetry was looked for, except any that an order of spins or orbitals brings, so the crystal may be unstable against one.", "The values with spin–orbit coupling rest on a further run, with no atom moved. All the others leave it out.", "The hull is built from a list of measured and predicted phases of these elements, in the same method. Most of those were relaxed by a learned potential and then loosely by DFT, which in a few left the potential's cell as it was.", "A label such as Al1 counts that element's sites, in the structure's order.", "The formation energy is relative to hcp Mg, fcc Al and trigonal Te.", "The gap in r²SCAN+rVV10 is typically 20 to 30% too narrow, by our tests.", "With spin–orbit coupling a gap in r²SCAN+rVV10 is usually too narrow, so it needn't be nearer the real one than the gap without."], "structure": {"cell": {"a": 6.194, "c": 11.756}, "sites": [["Mg", "2a", 0, 0, 0], ["Al", "2b", 0, 0, 0.5], ["Al", "2c", 0, 0.5, 0.25], ["Te", "8g", 0.23, 0.2462, 0.6359]], "relaxed_in": "r²SCAN+rVV10", "before_relaxation": {"source": "a calculated one, made by putting other elements into a structure from the Materials Project or the Crystallography Open Database and relaxing it with the learned potential PET-OMat", "space_group": "I-4", "cell": {"a": 6.284, "c": 11.876}, "sites": [["Mg", "2a", 0, 0, 0], ["Al", "2b", 0, 0, 0.5], ["Al", "2c", 0, 0.5, 0.25], ["Te", "8g", 0.2308, 0.2445, 0.6355]]}}, "values": {"formation_energy_eV_per_atom": -0.689, "energy_above_hull_meV_per_atom": 0, "cohesive_energy_eV_per_atom": 3.45, "band_gap_eV": 2.58, "gap_is_direct": false, "least_direct_gap_eV": 2.59, "density_g_per_cm3": 4.33, "volume_Å3_per_atom": 32.22, "magnetic_order": "none", "formation_energy_with_spin_orbit_eV_per_atom": -0.679, "band_gap_with_spin_orbit_eV": 2.32, "least_direct_gap_with_spin_orbit_eV": 2.32, "dimensions_of_bonding": 3, "is_polar": false, "nearest_neighbours_Å": {"Al–Te": 2.63, "Mg–Te": 2.8}, "neighbours": {"Mg": "4 Te at 2.80 Å [MgTe₄ tetrahedron]", "Al1": "4 Te at 2.63 Å [AlTe₄ tetrahedron, angles 105 to 112°]", "Al2": "4 Te at 2.63 Å [AlTe₄ tetrahedron, angles 105 to 119°]", "Te": "2 Al at 2.63 Å and 1 Mg at 2.80 Å"}, "lowest_mixture_of_other_formulas": [{"formula": "Al2Te3", "space_group": "P2_1/c", "share_of_atoms": 0.714, "formation_energy_eV_per_atom": -0.526, "structure_is_from": "the Materials Project"}, {"formula": "MgTe", "space_group": "P6_3mc", "share_of_atoms": 0.286, "formation_energy_eV_per_atom": -1.029, "structure_is_from": "the Materials Project"}], "energy_above_that_mixture_meV_per_atom": -19}, "notes_on_the_results": {"notes": ["Through its 4 Te, Mg shares corners with 8 Al. Through its 4 Te, each Al shares corners with 4 Mg and 4 Al (Al–Te–Al 109°).", "Learned potentials relaxed some other structures of this formula and put them higher, and DFT didn't calculate them, so one may still be lower. The nearest are in space groups R-3m and Pnma, and are estimated to lie about 40 and 45 meV per atom higher.", "The relaxed crystal is itself among the listed phases, one built by analogy with a form of ZnAl₂Te₄.", "No moments survive from a start with parallel spins.", "The band gap is indirect, from a point near k = (0.04, 0.02, 0.01) to the zone-boundary point k = (0, 0, 1). The least direct gap lies at Γ. Here k is in the reciprocal axes of the conventional cell."]}, "run_times": {"relaxation_and_ground_state": ["r²SCAN+rVV10 single point, 2 runs (7 atoms): 12 s (36 k-points, spin-polarised) and 12 s (32 k-points) on 4 vCPUs.", "r²SCAN+rVV10 single point (7 atoms, 200 k-points): 3 s on one H100 GPU.", "r²SCAN+rVV10 relaxation (7 atoms, 36 k-points, 5 steps): 11 s on 4 vCPUs (Intel Xeon 6975P-C).", "r²SCAN+rVV10 single point with band energies, 5 runs (7 atoms, 4×4×4 k-mesh): from 7 s (bands at 15 k-points) to 40 s (bands at 42 k-points) on 4 vCPUs, summing to 86 s.", "r²SCAN+rVV10+SOC single point with band energies, 2 runs (7 atoms, 32 k-points): 14 s (with a search for the band edges over many further k-points) and 33 s (bands at 11 k-points) on 4 vCPUs (Intel Xeon).", "Together these used 11 vCPU-minutes and 3 s of an H100."]}}